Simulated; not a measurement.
{"formula": "TlAg2RhBr6", "space_group": "R-3", "property": "orbital make-up of the electronic states", "method": {"name": "r²SCAN+rVV10, with Löwdin's projections of the states", "program": "our DFT code", "known_error": "In our tests on 61 crystals, our DFT code and VASP agreed within 0.05 eV on a centre and 1 point on a share nine times in ten, but another choice of orbitals often changes a share by 10 to 60% of itself, and typically moves a centre by 0.1 eV, or by 0.3 for an early metal's d and 0.7 for a metal's p."}, "notes": ["Our DFT code projects the states on free atoms' orbitals, made orthogonal by Löwdin's method, and our own script averages over energy, so counts and shares are approximate.", "A shell's centre is the mean energy of the middle 80% of its filled states, over all its element's atoms, and its marks are the means around their 10% and 90% points. Its count includes its share of the bonds, so a formally empty shell has one too.", "Energies are from the valence-band top, and states are counted down to −12 eV, or −17 for Tl 6s, Tl 6p and Br 4p. A shell may have gaps between its marks, so its centre is a mean and needn't be a level. Weight in a distant band can pull a mark far out, and the centre too.", "The shares of the highest filled and the lowest empty state are means over any states that are degenerate with them. Those within 0.3 eV can differ, since a flatter band nearby can outweigh that state.", "The rest of the states lies in shells that aren't named, such as most elements' outer s, or in no orbital, as between the atoms. Most metals' empty p shells aren't projected on, so their neighbours' counts and shares take in part of that weight.", "These states are calculated without spin–orbit coupling, which would split Br 4p and Tl 6p.", "The remaining notes are on the crystal's structure and ground state.", "r²SCAN+rVV10 puts Cu's and Ag's filled d levels too high, so such a compound's gap is typically 1 to 2 eV too narrow, and can close."], "values": {"filled_shells": {"Tl 6s": {"electrons_per_atom": 1.9, "centre_eV": -4.2, "lower_mark_eV": -5.7, "upper_mark_eV": -1.0}, "Tl 6p": {"electrons_per_atom": 0.9, "centre_eV": null, "lower_mark_eV": null, "upper_mark_eV": -0.9}, "Ag 4d": {"electrons_per_atom": 9.9, "centre_eV": -2.27, "lower_mark_eV": -3.6, "upper_mark_eV": -0.7}, "Rh 4d": {"electrons_per_atom": 7.8, "centre_eV": -2.32, "lower_mark_eV": -4.4, "upper_mark_eV": -0.5}, "Br 4p": {"electrons_per_atom": 5.3, "centre_eV": -2.65, "lower_mark_eV": -4.4, "upper_mark_eV": -0.5}}, "shares_within_0.3_eV_of_the_valence_band_top_percent": {"Br 4p": 59, "Ag 4d": 27, "Rh 4d": 11, "Tl 6s": 1, "Tl 6p": 1, "the rest": 1}, "shares_within_0.3_eV_of_the_conduction_band_bottom_percent": {"Rh 4d": 46, "Br 4p": 40, "Tl 6p": 8, "Ag 4d": 1, "the rest": 5}, "shares_of_the_highest_filled_state_percent": {"Br 4p": 60, "Ag 4d": 24, "Rh 4d": 12, "Tl 6s": 4}, "shares_of_the_lowest_empty_state_percent": {"Rh 4d": 47, "Br 4p": 32, "Tl 6p": 14, "the rest": 7}}, "structure": {"cell": {"a": 6.896, "c": 20.778}, "sites": [["Tl", "3a", 0, 0, 0], ["Ag", "6c", 0, 0, 0.1563], ["Rh", "3b", 0, 0, 0.5], ["Br", "18f", 0.028, 0.306, 0.4296]], "relaxed_in": "r²SCAN+rVV10", "starting_structure": "a calculated one from the Alexandria database"}, "ground_state": {"method": "r²SCAN+rVV10", "program": "our DFT code", "energy_above_hull_meV_per_atom": 46, "magnetic_order": "none"}, "notes_on_the_results": {"notes": ["Part of Tl 6p lies far down, among the s bands, which pull its lower mark down to −14.9 eV, and can pull its centre too, which comes out at −4.80 eV, so neither is given as a value."]}, "run_times": {"this_property": ["Our DFT code, r²SCAN+rVV10 single point with density of states (10 atoms, 5×5×5 k-mesh, 10×10×10 k-mesh for the density of states): 19 s on 16 vCPUs (Intel Xeon)."]}}